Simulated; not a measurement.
{"material": "amorphous SiO₂/largely crystalline HfO₂ with an oxide layer of 50% Ga and 50% In, at 10.9×10¹⁴ cations/cm²", "family": "thinner and thicker dipole layers between amorphous silica and largely crystalline hafnia", "design": {"dopant": "In", "codopant": "Ga", "share": 50, "cations": 12}, "added_cations_1e14_per_cm2": {"Ga": 5.44, "In": 5.44}, "method": "Learned potentials made this structure. NEP89 quenched the two films, and PET-MAD relaxed them, and then, with every mass set to 25 u, melted the middle of the stack at 5000 K, held it at 3200 K for 4.5 ps, cooled it to 1400 K in 9 ps and then to 100 K, and relaxed it. r²SCAN at 500 eV (PAW, Γ point, dipole correction) then relaxed it for up to 12 steps, towards 0.12 eV/Å. Atoms tagged 0 stayed where the potentials put them, and those tagged 2 moved as one body. The undoped stacks' and crystalline oxides' values were calculated beforehand in the DFT code, with the same PAW files. A threshold shift is the vacuum step of a blank, which is the same stack with a layer of HfO₂, less this stack's. The blank's layer has as many cations as this one. What HSE06 adds to the blank is taken from a blank with eight. No cell was tested for whether bonds still join the silica to the hafnia.", "check_against_measurements": "At this dose the method failed its check. With La, Al and Y, mean shifts from the blank were 0.37 V off, where predicting no shift gives 0.29, though the three came out in the measured order. From the stack with no layer, which wasn't the check's zero, they were 0.20 V off. The measured values were interpolated or scaled from other doses, and the other elements and quantities are unchecked at this one. No measured shift was compared for Ga. No measured shift was compared for In.", "limits": "There is no silicon channel, gate metal or fixed charge, and the layer was put at the interface by hand. The potentials have no explicit long-range electrostatics. PET-MAD's energies favour large dipoles more than r²SCAN's do, so it probably exaggerates differences between layers. The slab's free faces can set its gap. The melt's height is fixed by an assumed volume for each oxide, which the added thickness mostly repeats.", "note": "This is one small glass. Its step scatters from glass to glass by 0.6 to 1.2 V, depending on the layer, so only the mean of many is a prediction. A state's shares are as the DFT code divides it among the atoms, and another division would give other shares.", "zero_of_the_shifts": "The blank only adds HfO₂ to HfO₂, which should shift nothing, yet its vacuum step lies 0.41 ± 0.05 V from that of the stack with no layer, for an unknown cause. So the zero of these shifts is unsure by about that much, and those from the blank were mostly more negative than the measured ones. This layer's mean shift is negative from the blank and positive from the stack with no layer, so the calculation doesn't show which way it moves a threshold.", "threshold_shift_of_all_cells_V": {"mean": -0.045, "standard_error": 0.074, "cells": 126, "mean_from_the_stack_with_no_layer": 0.359}, "r2SCAN": {"vacuum_step_hafnia_less_silica_eV": -1.382, "slab_gap_eV": 1.625, "highest_filled_state_shares": {"O": 0.95, "Si": 0.0, "Hf": 0.0, "Ga": 0.05, "In": 0.0}, "lowest_empty_state_shares": {"O": 0.51, "Si": 0.01, "Hf": 0.02, "Ga": 0.05, "In": 0.41}, "threshold_shift_V": 1.289, "largest_force_left_eV_per_angstrom": 0.09, "dopants": {"Ga": {"effective_coordination_number": 4.15, "oxygen_bond_angstrom": 1.883, "share_of_its_oxygens_on_Si": 0.17, "share_of_its_oxygens_on_Hf": 0.33}, "In": {"effective_coordination_number": 4.2, "oxygen_bond_angstrom": 2.119, "share_of_its_oxygens_on_Si": 0.28, "share_of_its_oxygens_on_Hf": 0.28}}, "Si_O_Si_bridges": 45, "oxygens_on_one_Si": 6, "O_O_bonds": 0}, "HSE06_on_that_structure": {"vacuum_step_hafnia_less_silica_eV": -1.469, "slab_gap_eV": 2.662}, "structure_from_the_learned_potentials": {"cell_angstrom": [10.5, 10.5, 30.0], "elements": "O O O O Si O O Si O O O Si O O Si O O Si O O O O O O O O O O Si O Si O Si O O Si O Si O O O O Si O Si O O Si O O Si Si Si O O Si O O O O O Si Si O Si Si O Si Si Si O O O O O O O O O O O Hf Hf O Hf Hf O O O O O O O O O O O O O Hf O Hf O Hf O O O Hf O O O O Hf O O O O O Hf O Hf O Hf Hf Hf Hf Hf Hf Hf Hf O O O Hf Hf O O Hf O O O Hf O Hf O O O Ga O In Ga O Ga Ga O Ga In O O O O O O In In O In O O O Ga O O In", "tags": "101111010100111100110011010010011000100010010101010101110000000101001001112111112221212111222121222222121211122211112212112111112122122222221112111111111111111111111111111111", "positions_angstrom": [[9.166, 1.076, 10.948], [8.316, 8.392, 5.487], [5.235, 3.89, 11.581], [1.704, 0.426, 12.192], [1.741, 1.964, 12.692], [8.55, 7.331, 12.277], [6.318, 6.711, 5.308], [4.522, 2.44, 11.732], [1.421, 1.264, 5.562], [6.732, 0.659, 10.168], [6.534, 1.057, 5.987], [5.37, 5.598, 6.0], [4.888, 9.263, 10.34], [4.442, 5.044, 9.503], [7.971, 10.46, 10.914], [0.316, 2.696, 12.216], [9.181, 1.003, 5.628], [1.27, 0.757, 8.859], [0.162, 8.843, 11.947], [8.573, 4.654, 12.373], [0.269, 9.429, 5.763], [5.67, 9.144, 5.795], [7.504, 10.09, 12.479], [3.355, 7.446, 9.188], [2.613, 5.385, 7.603], [6.767, 5.83, 10.813], [7.86, 4.992, 8.164], [8.038, 2.604, 7.345], [5.226, 5.356, 10.892], [3.978, 0.631, 5.763], [2.709, 4.539, 6.219], [9.224, 6.106, 10.159], [3.894, 7.996, 10.639], [3.137, 3.019, 6.516], [5.168, 0.045, 8.06], [8.206, 8.943, 8.387], [0.966, 1.988, 9.853], [0.126, 0.5, 6.146], [1.202, 4.577, 5.627], [2.591, 0.856, 7.932], [2.973, 2.779, 12.065], [9.595, 8.329, 7.808], [6.825, 8.054, 6.069], [4.477, 6.709, 11.432], [2.78, 1.459, 6.431], [4.412, 1.447, 10.408], [8.992, 4.563, 5.825], [8.236, 5.922, 11.457], [10.44, 6.802, 5.834], [5.205, 1.744, 13.047], [10.389, 5.257, 6.307], [1.462, 9.579, 11.351], [3.793, 6.082, 8.444], [1.299, 9.921, 9.769], [9.418, 3.562, 9.895], [9.999, 7.806, 12.982], [3.939, 5.173, 5.331], [8.042, 10.459, 7.822], [7.034, 8.044, 7.698], [0.086, 0.824, 7.758], [4.993, 6.322, 7.4], [9.786, 8.22, 6.193], [7.77, 4.099, 6.815], [8.281, 9.124, 10.008], [9.235, 4.966, 9.034], [5.241, 0.222, 9.694], [6.305, 4.276, 6.156], [5.329, 0.082, 6.437], [10.143, 2.383, 10.723], [7.97, 1.132, 6.71], [10.423, 5.112, 7.942], [2.69, 8.568, 11.532], [0.234, 3.828, 15.525], [9.723, 5.417, 19.091], [5.673, 7.107, 24.638], [9.843, 7.146, 21.013], [4.518, 3.567, 20.95], [8.437, 0.505, 17.199], [4.532, 0.099, 21.024], [2.472, 7.082, 17.17], [8.436, 1.855, 22.875], [1.716, 8.852, 24.264], [4.302, 0.103, 23.165], [4.481, 1.767, 19.026], [9.55, 3.605, 23.165], [5.82, 5.383, 20.559], [5.714, 5.35, 22.682], [4.544, 7.119, 20.982], [4.377, 8.87, 19.049], [6.137, 7.308, 13.633], [8.115, 7.101, 24.69], [2.863, 0.103, 24.688], [3.187, 5.354, 22.876], [8.9, 1.244, 14.662], [0.422, 7.105, 24.636], [9.826, 3.666, 21.034], [5.673, 3.603, 24.639], [0.465, 8.851, 22.679], [2.864, 3.603, 24.692], [1.715, 5.353, 24.264], [8.114, 0.102, 24.688], [6.968, 8.852, 24.265], [1.85, 5.046, 18.801], [1.716, 1.851, 24.264], [4.394, 5.34, 19.075], [0.464, 5.354, 22.678], [9.798, 0.035, 20.971], [0.652, 8.877, 20.535], [9.678, 1.893, 19.214], [3.186, 1.854, 22.875], [8.438, 8.852, 22.875], [8.435, 5.354, 22.874], [8.457, 7.107, 19.415], [7.034, 7.229, 20.82], [1.836, 3.572, 20.778], [9.754, 8.854, 18.98], [8.114, 3.604, 24.692], [5.714, 1.845, 22.682], [3.295, 7.079, 19.014], [0.463, 1.844, 22.68], [3.216, 3.503, 19.222], [7.022, 3.578, 20.861], [6.966, 1.851, 24.266], [5.824, 8.864, 20.522], [3.188, 0.125, 19.434], [0.694, 5.323, 20.508], [0.666, 1.852, 20.571], [8.472, 3.686, 19.448], [4.301, 3.604, 23.168], [5.87, 1.879, 20.53], [2.864, 7.102, 24.689], [5.714, 8.851, 22.682], [1.826, 7.104, 20.425], [9.552, 0.104, 23.163], [6.966, 5.353, 24.266], [3.186, 8.853, 22.875], [0.423, 3.605, 24.634], [4.302, 7.105, 23.165], [5.674, 0.104, 24.638], [0.422, 0.103, 24.636], [3.089, 3.546, 16.974], [8.517, 0.144, 19.255], [1.977, 1.758, 18.977], [9.552, 7.104, 23.163], [8.358, 7.238, 17.346], [1.975, 1.964, 14.295], [4.825, 4.852, 14.565], [8.97, 10.067, 15.588], [0.274, 10.108, 16.097], [1.67, 5.105, 16.674], [6.82, 8.264, 16.956], [7.097, 8.916, 18.755], [8.81, 5.53, 16.748], [7.419, 8.485, 13.631], [7.92, 5.45, 15.141], [6.043, 6.12, 15.0], [0.335, 1.744, 15.493], [7.169, 1.999, 18.864], [1.839, 0.075, 20.916], [7.251, 5.398, 19.13], [1.839, 9.158, 18.778], [0.328, 6.529, 13.418], [9.277, 8.647, 14.205], [4.439, 3.163, 15.473], [0.707, 8.284, 17.124], [5.618, 7.026, 16.563], [9.688, 4.907, 14.05], [0.017, 6.335, 16.403], [6.195, 2.022, 15.742], [7.184, 9.433, 15.405], [7.532, 2.133, 17.004], [8.473, 3.722, 17.314], [7.044, 0.123, 20.653], [6.928, 1.152, 13.936]]}, "structure_after_r2SCAN": {"cell_angstrom": [10.5, 10.5, 30.0], "elements": "O O O O Si O O Si O O O Si O O Si O O Si O O O O O O O O O O Si O Si O Si O O Si O Si O O O O Si O Si O O Si O O Si Si Si O O Si O O O O O Si Si O Si Si O Si Si Si O O O O O O O O O O O Hf Hf O Hf Hf O O O O O O O O O O O O O Hf O Hf O Hf O O O Hf O O O O Hf O O O O O Hf O Hf O Hf Hf Hf Hf Hf Hf Hf Hf O O O Hf Hf O O Hf O O O Hf O Hf O O O Ga O In Ga O Ga Ga O Ga In O O O O O O In In O In O O O Ga O O In", "tags": "101111010100111100110011010010011000100010010101010101110000000101001001112111112221212111222121222222121211122211112212112111112122122222221112111111111111111111111111111111", "positions_angstrom": [[9.12, 1.09, 10.839], [8.316, 8.392, 5.487], [5.241, 3.905, 11.536], [1.814, 0.488, 12.203], [1.738, 2.054, 12.608], [8.463, 7.461, 12.198], [6.318, 6.711, 5.308], [4.407, 2.508, 11.572], [1.421, 1.264, 5.562], [6.642, 0.724, 10.133], [6.534, 1.057, 5.987], [5.37, 5.598, 6.0], [4.767, 9.333, 10.363], [4.416, 5.03, 9.49], [7.895, 10.52, 10.848], [0.252, 2.644, 12.196], [9.181, 1.003, 5.628], [1.27, 0.757, 8.859], [0.086, 9.053, 12.037], [8.494, 4.784, 12.299], [0.269, 9.429, 5.763], [5.67, 9.144, 5.795], [7.397, 10.18, 12.383], [3.347, 7.458, 9.164], [2.613, 5.385, 7.603], [6.704, 5.938, 10.74], [7.86, 4.992, 8.164], [8.038, 2.604, 7.345], [5.193, 5.386, 10.867], [3.978, 0.631, 5.763], [2.709, 4.539, 6.219], [9.194, 6.168, 10.099], [3.821, 8.016, 10.633], [3.137, 3.019, 6.516], [5.168, 0.045, 8.06], [8.206, 8.943, 8.387], [0.955, 2.005, 9.834], [0.126, 0.5, 6.146], [1.202, 4.577, 5.627], [2.591, 0.856, 7.932], [2.872, 2.939, 11.9], [9.595, 8.329, 7.808], [6.825, 8.054, 6.069], [4.388, 6.705, 11.397], [2.78, 1.459, 6.431], [4.3, 1.537, 10.24], [8.992, 4.563, 5.825], [8.177, 6.041, 11.373], [10.44, 6.802, 5.834], [4.93, 1.673, 12.849], [10.389, 5.257, 6.307], [1.444, 9.638, 11.394], [3.793, 6.082, 8.444], [1.281, 9.949, 9.804], [9.41, 3.592, 9.907], [9.852, 7.985, 12.991], [3.939, 5.173, 5.331], [8.042, 10.459, 7.822], [7.034, 8.044, 7.698], [0.086, 0.824, 7.758], [4.993, 6.322, 7.4], [9.786, 8.22, 6.193], [7.77, 4.099, 6.815], [8.212, 9.151, 9.998], [9.235, 4.966, 9.034], [5.16, 0.264, 9.669], [6.305, 4.276, 6.156], [5.329, 0.082, 6.437], [10.114, 2.377, 10.686], [7.97, 1.132, 6.71], [10.423, 5.112, 7.942], [2.593, 8.533, 11.54], [0.009, 4.01, 15.308], [9.102, 5.747, 18.764], [5.014, 7.447, 24.347], [9.189, 7.47, 20.724], [3.88, 3.899, 20.658], [7.917, 0.777, 16.96], [3.879, 0.432, 20.733], [1.995, 7.41, 16.866], [7.777, 2.195, 22.585], [1.057, 9.192, 23.973], [3.643, 0.444, 22.874], [3.864, 2.081, 18.748], [8.891, 3.945, 22.874], [5.205, 5.713, 20.27], [5.055, 5.69, 22.391], [3.89, 7.459, 20.687], [3.764, 9.204, 18.758], [5.904, 7.473, 13.398], [7.456, 7.441, 24.399], [2.204, 0.443, 24.398], [2.528, 5.694, 22.586], [8.607, 1.473, 14.442], [-0.236, 7.445, 24.345], [9.189, 4.022, 20.745], [5.014, 3.943, 24.349], [-0.194, 9.191, 22.388], [2.205, 3.943, 24.401], [1.056, 5.693, 23.973], [7.456, 0.442, 24.397], [6.309, 9.192, 23.974], [1.283, 5.434, 18.538], [1.057, 2.191, 23.973], [3.808, 5.686, 18.796], [-0.195, 5.694, 22.387], [9.16, 0.36, 20.704], [0.02, 9.2, 20.268], [9.053, 2.212, 18.97], [2.528, 2.194, 22.585], [7.779, 9.192, 22.584], [7.776, 5.694, 22.583], [7.829, 7.456, 19.152], [6.384, 7.565, 20.534], [1.198, 3.905, 20.476], [9.143, 9.193, 18.726], [7.455, 3.945, 24.401], [5.055, 2.185, 22.391], [2.674, 7.406, 18.797], [-0.196, 2.184, 22.389], [2.619, 3.831, 18.937], [6.379, 3.905, 20.571], [6.307, 2.191, 23.975], [5.184, 9.204, 20.235], [2.557, 0.448, 19.137], [0.065, 5.649, 20.216], [0.052, 2.184, 20.287], [7.846, 3.994, 19.185], [3.642, 3.944, 22.877], [5.234, 2.197, 20.25], [2.205, 7.443, 24.399], [5.056, 9.191, 22.391], [1.182, 7.428, 20.196], [8.893, 0.444, 22.872], [6.308, 5.693, 23.975], [2.528, 9.193, 22.584], [-0.236, 3.945, 24.343], [3.643, 7.445, 22.874], [5.015, 0.444, 24.347], [-0.236, 0.443, 24.345], [2.654, 3.87, 16.752], [7.903, 0.456, 19.014], [1.352, 2.088, 18.671], [8.893, 7.444, 22.872], [7.869, 7.603, 17.077], [1.964, 2.165, 14.236], [4.445, 4.999, 14.367], [8.617, 10.36, 15.429], [-0.075, 10.437, 15.91], [1.292, 5.436, 16.386], [6.308, 8.573, 16.665], [6.49, 9.228, 18.476], [8.302, 5.835, 16.65], [7.215, 8.607, 13.474], [7.516, 5.711, 14.981], [5.631, 6.3, 14.765], [0.067, 1.981, 15.22], [6.562, 2.296, 18.598], [1.2, 0.408, 20.611], [6.647, 5.731, 18.84], [1.235, 9.409, 18.522], [0.177, 6.719, 13.456], [9.032, 8.781, 14.193], [3.865, 3.285, 15.157], [0.196, 8.519, 16.838], [5.141, 7.325, 16.231], [9.363, 5.206, 14.065], [-0.478, 6.54, 16.202], [5.696, 2.221, 15.51], [6.82, 9.722, 15.105], [7.01, 2.415, 16.762], [7.944, 3.991, 17.072], [6.4, 0.442, 20.387], [6.587, 1.197, 13.854]]}, "run_times": ["melt and quench of 2 cells with the learned potential PET-MAD, 64 runs (174 atoms): 2,272 to 5,808 s each on 4 vCPUs (AMD EPYC, Intel Xeon).", "r²SCAN relaxation, 127 runs (174 atoms): 98 to 1,355 s each on 16 vCPUs (AMD EPYC, Intel Xeon).", "HSE06 single point, 4 runs (174 atoms): 565 to 763 s each on 16 vCPUs (AMD EPYC)."]}